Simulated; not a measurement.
{"material": "Au(001) on Ta-ended Ta₂N(10−11) (ε-Fe₂N structure)", "family": "metal films on conducting carbides and nitrides", "design": {"metal": "Au(001)", "substrate": "Ta2N(10-11):Ta"}, "interface": "Au(001) on Ta-ended Ta₂N(10−11) (ε-Fe₂N structure)", "metal_structure": "fcc", "model": "A clean film on a clean face, at 0 K. It is strained to a common cell with at least six of its atoms to a layer, and never to a smaller one or a multiple of that, even where the two lattices match, so it usually meets the face at many different sites. The work of adhesion is the work to part them, or twice the metal's surface energy if that is less. The contact angle follows from it by the Young–Dupré equation.", "method": "r²SCAN+rVV10 with PAW at 450 eV, in the DFT code. The learned potential PET-MAD searched for the face's reconstruction and the film's placing, and DFT relaxed the lowest that it found, with the ceramic's lower half held and the film's outer layers rigid. There is no dipole correction. Each material's crystal and surface energy, and an insulator's band edges, were calculated once beforehand, and aren't among this design's timed runs.", "check_against_measurements": {"summary": "The work of adhesion was compared with published wetting, mostly read at second hand (Samsonov 1980, Xiao 1996, Nicholas 1998, Frage 2002, and others). Nearly all is of liquid drops, whose works were divided by 0.78, the median ratio of the liquids' measured tensions to the calculated surface energies. Only six pairs on these crystals were scored, too few for a verdict. Changes between Ag, Cu, Co and Ni on TiN were 0.89 J/m² off, against 1.68 for predicting none. The one change of substrate was 2.7 J/m² off, against a single doubtful angle for Co on ZrN, so the least change is supported only for a change of metal. On TiN and TiC, Ag, Cu, Co and Sn came out 0.5 to 1.2 J/m² too high. Pairs that reacted in the laboratory or were disputed were left out, though some are allowed here, such as Co on TiC. The angle was not scored, and the height is unchecked. Those six are all on the rock salt structure. Two that were found later, Cu on Mo₂C and Ag on Ti₂SnC, were missed by 0.1 and 0.2 J/m². The second was calculated to wet fully, so its value is just twice silver's surface energy. The other structures are unchecked, as are films of Sb, Bi and compounds.", "properties": {"work of adhesion": {"bar": "missed, with an error in a change of 1.30 J/m² where at most 0.45 was allowed, on 4 independent changes where 8 were needed", "least_change_taken_as_resolved": "1.5 J/m²"}}}, "warnings": ["This face's ending names its highest atoms, or an ionic crystal's highest cation, which needn't make up its whole outer plane."], "caution": "Some of these results are doubtful; see the notes after them.", "work_of_adhesion_J_per_m2": 2.79, "work_to_part_J_per_m2": 4.15, "work_to_part_before_sides_relax_J_per_m2": 5.1, "work_to_part_by_PET_MAD_J_per_m2": 3.46, "given_back_as_sides_relax_J_per_m2": {"film": 0.78, "ceramic": 0.16}, "contact_angle_degrees": 0, "metal_surface_energy_J_per_m2": 1.39, "ceramic_surface_energy_mean_of_both_faces_J_per_m2": 3.28, "first_layer_above_highest_ceramic_atom_angstrom": 1.33, "first_layer_to_nearest_ceramic_atom": {"Au–Ta": {"least_angstrom": 2.65, "mean_angstrom": 2.74, "film_atoms": 17, "film_atoms_near_the_least": 17, "near_means_within_angstrom": 0.35}, "Au–N": {"least_angstrom": 3.14, "mean_angstrom": 3.53, "film_atoms": 17, "film_atoms_near_the_least": 9, "near_means_within_angstrom": 0.35}}, "in_the_top_angstrom_of_a_cell_of_the_bare_face": "3 Ta", "area_angstrom2": 141.8, "film_principal_strains": [0.0018, -0.0093], "angle_as_laid_between_film_shortest_in_plane_bond_and_face_shortest_repeat_degrees": 15.8, "k_mesh": [3, 2, 1], "crystals": ["Ta₂N is indexed in P-31m, with a = 5.279 Å, c = 4.921 Å, as DFT relaxed it. It started from the Materials Project's entry mp-1079438, which PET-MAD relaxed first."], "structure_relaxed_by_PET_MAD": {"cell_angstrom": [[9.147, -4.913, 0.0], [10.572, 9.826, 0.0], [0.0, 0.0, 28.39]], "elements": ["Ta", "Ta", "Ta", "Ta", "Ta", "Ta", "Ta", "Ta", "Ta", "Ta", "Ta", "Ta", "N", "N", "N", "N", "Ta", "Ta", "Ta", "Ta", "N", "N", "N", "N", "Ta", "Ta", "Ta", "Ta", "N", "N", "N", "N", "Ta", "Ta", "Ta", "Ta", "Ta", "Ta", "Ta", "Ta", "Ta", "Ta", "Ta", "Ta", "Ta", "Ta", "Ta", "Ta", "N", "N", "N", "N", "Ta", "Ta", "Ta", "Ta", "N", "N", "N", "N", "Ta", "Ta", "Ta", "Ta", "N", "N", "N", "N", "Ta", "Ta", "Ta", "Ta", "Ta", "Ta", "Ta", "Ta", "Ta", "Ta", "Ta", "Ta", "Ta", "Ta", "Ta", "Ta", "N", "N", "N", "N", "Ta", "Ta", "Ta", "Ta", "N", "N", "N", "N", "Ta", "Ta", "Ta", "Ta", "N", "N", "N", "N", "Ta", "Ta", "Ta", "Ta", "Au", "Au", "Au", "Au", "Au", "Au", "Au", "Au", "Au", "Au", "Au", "Au", "Au", "Au", "Au", "Au", "Au", "Au", "Au", "Au", "Au", "Au", "Au", "Au", "Au", "Au", "Au", "Au", "Au", "Au", "Au", "Au", "Au", "Au", "Au", "Au", "Au", "Au", "Au", "Au", "Au", "Au", "Au", "Au", "Au", "Au", "Au", "Au", "Au", "Au", "Au", "Au", "Au", "Au", "Au", "Au", "Au", "Au", "Au", "Au", "Au", "Au", "Au", "Au", "Au", "Au", "Au", "Au"], "positions_angstrom": [[5.131, 3.204, 14.778], [12.236, 3.132, 14.731], [10.481, 7.982, 14.825], [7.021, -1.89, 14.79], [11.536, -2.164, 14.055], [9.573, 2.726, 14.071], [16.909, 2.715, 14.03], [4.337, -2.151, 14.053], [9.244, -3.964, 13.693], [7.274, 0.942, 13.725], [14.529, 0.989, 13.708], [12.597, 5.892, 13.759], [2.168, 0.852, 13.32], [9.355, 0.835, 13.354], [7.464, 5.758, 13.311], [14.664, 5.776, 13.335], [4.262, 0.816, 13.018], [11.461, 0.795, 13.012], [9.58, 5.702, 12.999], [16.761, 5.718, 12.995], [5.771, 2.296, 12.926], [12.974, 2.282, 12.904], [11.081, 7.194, 12.906], [7.703, -2.638, 12.891], [9.143, -1.091, 12.653], [7.214, 3.832, 12.637], [14.422, 3.842, 12.641], [12.52, 8.74, 12.647], [11.302, -1.196, 12.204], [9.363, 3.707, 12.212], [16.599, 3.719, 12.218], [4.099, -1.184, 12.203], [4.323, 3.6, 11.972], [11.528, 3.592, 11.962], [9.641, 8.515, 11.98], [6.264, -1.301, 11.973], [1.938, 1.755, 11.355], [9.147, 1.742, 11.366], [7.223, 6.672, 11.351], [14.441, 6.664, 11.36], [6.266, 1.537, 10.916], [13.479, 1.531, 10.914], [11.57, 6.44, 10.915], [8.197, -3.384, 10.906], [11.117, -0.35, 10.258], [9.186, 4.556, 10.253], [16.408, 4.563, 10.263], [3.904, -0.35, 10.258], [13.262, -0.46, 9.996], [11.331, 4.453, 9.996], [18.548, 4.453, 9.996], [6.046, -0.46, 9.996], [8.183, -0.565, 9.728], [6.252, 4.348, 9.728], [13.469, 4.348, 9.728], [11.538, 9.261, 9.728], [2.437, 0.958, 9.438], [9.654, 0.958, 9.438], [7.723, 5.871, 9.438], [14.94, 5.871, 9.438], [3.898, 2.492, 9.107], [11.115, 2.492, 9.107], [9.184, 7.405, 9.107], [5.829, -2.422, 9.107], [6.024, 2.412, 8.883], [13.24, 2.412, 8.883], [11.31, 7.325, 8.883], [7.955, -2.501, 8.883], [10.093, -2.638, 8.646], [8.162, 2.275, 8.646], [15.379, 2.275, 8.646], [13.448, 7.188, 8.646], [5.882, 0.456, 8.083], [13.099, 0.456, 8.083], [11.168, 5.369, 8.083], [18.385, 5.369, 8.083], [2.764, 0.173, 7.452], [9.98, 0.173, 7.452], [8.05, 5.086, 7.452], [15.266, 5.086, 7.452], [5.817, 3.26, 6.89], [13.033, 3.26, 6.89], [11.103, 8.173, 6.89], [7.748, -1.654, 6.89], [9.882, -1.759, 6.614], [7.951, 3.155, 6.614], [15.168, 3.155, 6.614], [13.237, 8.068, 6.614], [12.018, -1.769, 6.505], [10.087, 3.144, 6.505], [17.304, 3.144, 6.505], [4.801, -1.769, 6.505], [13.572, -0.297, 6.042], [11.641, 4.616, 6.042], [18.858, 4.616, 6.042], [6.356, -0.297, 6.042], [9.776, -3.684, 5.957], [7.845, 1.229, 5.957], [15.062, 1.229, 5.957], [13.131, 6.143, 5.957], [2.681, 1.328, 5.5], [9.898, 1.328, 5.5], [7.967, 6.242, 5.5], [15.183, 6.242, 5.5], [4.726, 1.009, 5.64], [11.942, 1.009, 5.64], [10.012, 5.922, 5.64], [17.228, 5.922, 5.64], [26.928, 0.278, 15.585], [20.61, 5.293, 16.331], [24.812, 4.981, 15.62], [23.025, 6.934, 16.462], [22.909, 10.02, 15.602], [27.511, 5.126, 16.37], [27.311, 7.945, 15.863], [25.916, 10.343, 16.306], [25.466, 13.168, 15.604], [29.264, 3.091, 15.83], [29.903, 7.145, 16.694], [30.008, 10.028, 15.612], [28.163, 12.439, 16.612], [32.643, 7.35, 17.273], [32.746, 10.142, 16.499], [22.166, 3.065, 15.926], [24.806, 1.813, 16.497], [17.072, 4.646, 18.49], [19.856, 4.604, 18.841], [22.973, 2.141, 18.68], [22.718, 4.913, 18.479], [22.496, 7.783, 18.896], [26.052, 2.566, 18.76], [25.537, 5.344, 18.554], [25.26, 8.032, 17.855], [25.14, 10.841, 18.879], [28.834, 2.623, 18.538], [28.486, 5.514, 18.82], [28.056, 8.333, 18.606], [27.992, 11.129, 18.857], [31.278, 5.604, 18.736], [30.894, 9.122, 18.642], [30.69, 11.881, 17.748], [34.068, 9.111, 18.788], [27.511, 1.018, 20.84], [21.221, 6.22, 20.84], [24.366, 3.619, 20.84], [24.079, 6.509, 20.84], [23.792, 9.399, 20.84], [27.224, 3.908, 20.84], [26.937, 6.798, 20.84], [26.65, 9.688, 20.84], [26.364, 12.578, 20.84], [30.082, 4.197, 20.84], [29.795, 7.087, 20.84], [29.508, 9.977, 20.84], [29.222, 12.867, 20.84], [32.653, 7.376, 20.84], [32.367, 10.266, 20.84], [21.508, 3.33, 20.84], [24.653, 0.728, 20.84], [17.078, 4.341, 22.89], [19.936, 4.63, 22.89], [23.08, 2.029, 22.89], [22.794, 4.919, 22.89], [22.507, 7.809, 22.89], [25.938, 2.318, 22.89], [25.652, 5.208, 22.89], [25.365, 8.098, 22.89], [25.078, 10.988, 22.89], [28.796, 2.607, 22.89], [28.51, 5.497, 22.89], [28.223, 8.387, 22.89], [27.936, 11.277, 22.89], [31.368, 5.786, 22.89], [31.081, 8.676, 22.89], [30.794, 11.566, 22.89], [33.939, 8.965, 22.89]]}, "structure_relaxed_by_DFT": {"cell_angstrom": [[9.147, -4.913, 0.0], [10.572, 9.826, 0.0], [0.0, 0.0, 28.39]], "elements": ["Ta", "Ta", "Ta", "Ta", "Ta", "Ta", "Ta", "Ta", "Ta", "Ta", "Ta", "Ta", "N", "N", "N", "N", "Ta", "Ta", "Ta", "Ta", "N", "N", "N", "N", "Ta", "Ta", "Ta", "Ta", "N", "N", "N", "N", "Ta", "Ta", "Ta", "Ta", "Ta", "Ta", "Ta", "Ta", "Ta", "Ta", "Ta", "Ta", "Ta", "Ta", "Ta", "Ta", "N", "N", "N", "N", "Ta", "Ta", "Ta", "Ta", "N", "N", "N", "N", "Ta", "Ta", "Ta", "Ta", "N", "N", "N", "N", "Ta", "Ta", "Ta", "Ta", "Ta", "Ta", "Ta", "Ta", "Ta", "Ta", "Ta", "Ta", "Ta", "Ta", "Ta", "Ta", "N", "N", "N", "N", "Ta", "Ta", "Ta", "Ta", "N", "N", "N", "N", "Ta", "Ta", "Ta", "Ta", "N", "N", "N", "N", "Ta", "Ta", "Ta", "Ta", "Au", "Au", "Au", "Au", "Au", "Au", "Au", "Au", "Au", "Au", "Au", "Au", "Au", "Au", "Au", "Au", "Au", "Au", "Au", "Au", "Au", "Au", "Au", "Au", "Au", "Au", "Au", "Au", "Au", "Au", "Au", "Au", "Au", "Au", "Au", "Au", "Au", "Au", "Au", "Au", "Au", "Au", "Au", "Au", "Au", "Au", "Au", "Au", "Au", "Au", "Au", "Au", "Au", "Au", "Au", "Au", "Au", "Au", "Au", "Au", "Au", "Au", "Au", "Au", "Au", "Au", "Au", "Au"], "positions_angstrom": [[5.155, 3.305, 14.719], [12.235, 3.139, 14.702], [10.487, 7.98, 14.792], [7.023, -1.868, 14.734], [11.533, -2.111, 14.032], [9.58, 2.783, 14.041], [16.929, 2.758, 14.022], [4.342, -2.135, 14.052], [9.272, -3.923, 13.648], [7.301, 0.982, 13.668], [14.559, 1.005, 13.7], [12.623, 5.9, 13.726], [2.17, 0.873, 13.295], [9.36, 0.864, 13.312], [7.465, 5.789, 13.277], [14.667, 5.779, 13.301], [4.264, 0.826, 13.006], [11.475, 0.801, 13.013], [9.579, 5.714, 12.971], [16.766, 5.716, 12.984], [5.78, 2.304, 12.929], [12.989, 2.276, 12.915], [11.1, 7.186, 12.923], [7.713, -2.632, 12.88], [9.141, -1.081, 12.567], [7.217, 3.842, 12.552], [14.431, 3.821, 12.582], [12.512, 8.744, 12.564], [11.286, -1.188, 12.186], [9.358, 3.715, 12.187], [16.578, 3.718, 12.201], [4.076, -1.18, 12.207], [4.318, 3.6, 11.929], [11.535, 3.587, 11.925], [9.628, 8.509, 11.938], [6.249, -1.319, 11.932], [1.964, 1.755, 11.336], [9.176, 1.749, 11.34], [7.243, 6.67, 11.33], [14.464, 6.661, 11.343], [6.26, 1.529, 10.901], [13.487, 1.524, 10.904], [11.57, 6.437, 10.903], [8.2, -3.393, 10.891], [11.112, -0.352, 10.243], [9.184, 4.558, 10.234], [16.403, 4.561, 10.248], [3.899, -0.352, 10.246], [13.262, -0.46, 9.996], [11.331, 4.453, 9.996], [18.548, 4.453, 9.996], [6.046, -0.46, 9.996], [8.183, -0.565, 9.728], [6.252, 4.348, 9.728], [13.469, 4.348, 9.728], [11.538, 9.261, 9.728], [2.437, 0.958, 9.438], [9.654, 0.958, 9.438], [7.723, 5.871, 9.438], [14.94, 5.871, 9.438], [3.898, 2.492, 9.107], [11.115, 2.492, 9.107], [9.184, 7.405, 9.107], [5.829, -2.422, 9.107], [6.024, 2.412, 8.883], [13.24, 2.412, 8.883], [11.31, 7.325, 8.883], [7.955, -2.501, 8.883], [10.093, -2.638, 8.646], [8.162, 2.275, 8.646], [15.379, 2.275, 8.646], [13.448, 7.188, 8.646], [5.882, 0.456, 8.083], [13.099, 0.456, 8.083], [11.168, 5.369, 8.083], [18.385, 5.369, 8.083], [2.764, 0.173, 7.452], [9.98, 0.173, 7.452], [8.05, 5.086, 7.452], [15.266, 5.086, 7.452], [5.817, 3.26, 6.89], [13.033, 3.26, 6.89], [11.103, 8.173, 6.89], [7.748, -1.654, 6.89], [9.882, -1.759, 6.614], [7.951, 3.155, 6.614], [15.168, 3.155, 6.614], [13.237, 8.068, 6.614], [12.018, -1.769, 6.505], [10.087, 3.144, 6.505], [17.304, 3.144, 6.505], [4.801, -1.769, 6.505], [13.572, -0.297, 6.042], [11.641, 4.616, 6.042], [18.858, 4.616, 6.042], [6.356, -0.297, 6.042], [9.776, -3.684, 5.957], [7.845, 1.229, 5.957], [15.062, 1.229, 5.957], [13.131, 6.143, 5.957], [2.681, 1.328, 5.5], [9.898, 1.328, 5.5], [7.967, 6.242, 5.5], [15.183, 6.242, 5.5], [4.726, 1.009, 5.64], [11.942, 1.009, 5.64], [10.012, 5.922, 5.64], [17.228, 5.922, 5.64], [27.019, 0.322, 15.495], [20.658, 5.346, 16.246], [24.837, 4.969, 15.566], [23.097, 6.896, 16.344], [22.896, 10.052, 15.625], [27.542, 5.174, 16.268], [27.31, 7.94, 15.836], [26.135, 10.443, 16.228], [25.456, 13.202, 15.633], [29.261, 3.109, 15.848], [29.887, 7.063, 16.654], [30.028, 10.02, 15.56], [28.107, 12.586, 16.62], [32.575, 7.425, 17.28], [32.755, 10.187, 16.461], [22.202, 3.098, 15.955], [24.781, 1.611, 16.417], [17.219, 4.888, 18.362], [19.976, 4.556, 18.74], [23.048, 2.067, 18.626], [22.81, 4.833, 18.278], [22.548, 7.677, 18.77], [26.086, 2.766, 18.47], [25.575, 5.48, 18.418], [25.228, 8.172, 17.754], [25.166, 10.864, 18.755], [28.872, 2.531, 18.509], [28.554, 5.411, 18.704], [28.066, 8.22, 18.544], [28.036, 11.007, 18.694], [31.344, 5.452, 18.536], [30.827, 9.254, 18.415], [30.643, 11.931, 17.585], [34.266, 9.048, 18.595], [27.551, 0.954, 20.659], [21.262, 6.156, 20.659], [24.406, 3.555, 20.659], [24.12, 6.445, 20.659], [23.833, 9.335, 20.659], [27.264, 3.844, 20.659], [26.978, 6.734, 20.659], [26.691, 9.624, 20.659], [26.404, 12.514, 20.659], [30.122, 4.133, 20.659], [29.836, 7.023, 20.659], [29.549, 9.913, 20.659], [29.262, 12.803, 20.659], [32.694, 7.312, 20.659], [32.407, 10.202, 20.659], [21.548, 3.266, 20.659], [24.693, 0.665, 20.659], [17.118, 4.277, 22.709], [19.976, 4.566, 22.709], [23.121, 1.965, 22.709], [22.834, 4.855, 22.709], [22.547, 7.745, 22.709], [25.979, 2.254, 22.709], [25.692, 5.144, 22.709], [25.405, 8.034, 22.709], [25.118, 10.925, 22.709], [28.837, 2.543, 22.709], [28.55, 5.433, 22.709], [28.263, 8.324, 22.709], [27.976, 11.214, 22.709], [31.408, 5.722, 22.709], [31.121, 8.612, 22.709], [30.834, 11.503, 22.709], [33.979, 8.902, 22.709]]}, "work_of_adhesion_is_capped": "The calculated work to part is larger than the metal's own work of cohesion, so the work of adhesion is the latter. The work to part is the interface's, and a margin of under about 0.1 J/m² doesn't settle which would break first.", "notes_on_the_results": {"warnings": ["The first layer's atoms have moved sideways against one another by 0.9 Å in rms, so that layer has turned or rearranged under the rest of the film, and the results are for that structure. In PET-MAD this placing takes 3.46 J/m² to part, against a median of 3.46 for all 16.", "The ceramic's top, from which the height is taken, is at its highest Ta, and 0.23 Å above the bare face's. Of the atoms in its outer 1 Å, 8 of 12 Ta have risen by 0.11 to 0.23 Å. The rest have kept their heights within 0.1 Å."]}, "run_times": ["search of a film's placings with PET-MAD (176 atoms): 183 s on 16 vCPUs (Intel Xeon).", "r²SCAN+rVV10 relaxation of a slab, 6 runs (68 to 176 atoms): 93 to 2,332 s each on 16 vCPUs (AMD EPYC, Intel Xeon)."]}